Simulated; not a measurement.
{"formula": "Li6BeO4", "space_group": "P6_3mc", "property": "band gap", "method": {"name": "HSE06, without phonons or spin–orbit coupling, but for the values that name the coupling", "program": "dft", "known_error": "In our tests on four oxides of alkali or alkaline-earth metals to which it gave over 4 eV, HSE06 was 1.0 to 1.7 eV narrower than the measured band gap."}, "notes": ["In hindsight, the tests on four oxides probably overstate HSE06's error by about a fifth, since for Li₂O and CaO they set its indirect gap against a measured one that is probably direct. With its direct gaps for those two, HSE06 is about 0.8 to 1.35 eV too narrow."], "structure": {"cell": {"a": 6.282, "c": 4.886}, "sites": [["Li", "6c", 0.1431, 0.8569, 0], ["Li", "6c", 0.4619, 0.5381, 0.3312], ["Be", "2b", "1/3", "2/3", 0.7248], ["O", "2b", "1/3", "2/3", 0.059], ["O", "6c", 0.1895, 0.8105, 0.613]], "relaxed_in": "r²SCAN", "starting_structure": "a calculated one from the Alexandria database"}, "values": {"band_gap_eV": 6.79, "gap_type": "direct", "valence_top_at": "Γ", "conduction_bottom_at": "Γ", "least_direct_gap_eV": 6.79, "band_gap_with_spin_orbit_eV": 6.79}, "ground_state": {"method": "r²SCAN", "program": "dft", "energy_above_hull_meV_per_atom": 15, "band_gap_eV": 5.78, "magnetic_order": "none"}, "notes_on_the_results": {"notes": ["Spin–orbit coupling doesn't change the gap in r²SCAN on this structure, and so is taken not to change HSE06's."]}, "run_times": {"this_property": ["HSE06 single point with band energies (22 atoms, 36 k-points, bands at 2 k-points): 9 s on 16 vCPUs (AMD EPYC).", "r²SCAN+SOC single point with band energies (22 atoms, 80 k-points, with a search for the band edges over many further k-points): 21 s on 16 vCPUs (Intel Xeon).", "Together these used 8.0 vCPU-minutes.", "Of these, the runs added for a study of the band edges with spin–orbit coupling (methods run: r²SCAN+SOC) used 5.6 vCPU-minutes.", "A calculation may also rest on runs that weren't added for it."]}}